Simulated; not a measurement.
{"formula": "CuAl3P2Se2", "space_group": "P-4m2", "property": "dielectric response", "method": {"name": "r²SCAN perturbation theory, at 0 K", "program": "dft", "known_error": "In our tests against measurements, in r²SCAN, electronic permittivities over 5, in transition metals' compounds, were typically 16% too high (12 crystals), and static ones under 20 in those compounds were 13% off (10, mostly measured at room temperature)."}, "notes": ["In our tests on crystals that have gaps under 1.5 eV and no Pb or Bi, the electronic permittivity was up to 40% off.", "Our six compounds of Cu had electronic permittivities 15 to 38% too high.", "The indices and the reflectance, at normal incidence, hold well below the gap and above the vibrations, and the polarisability is by Clausius and Mossotti's relation. A single permittivity is a mean over directions, and the single index and the reflectance follow from the mean electronic permittivity. The principal indices are listed lowest first, and the birefringence is their spread.", "Tensors have x along a and y in the plane of a and b, and a Born tensor is that of the atom at its site's listed position, with a row for each direction of the field. An element's sites are numbered in the structure's order.", "The listed frequencies are harmonic, at Γ and transverse, with each degenerate set given once. Stability away from Γ wasn't calculated.", "The static permittivity is for a cell that keeps its shape, so it leaves out any part from a piezoelectric strain.", "The remaining notes are on the crystal's structure and ground state.", "r²SCAN puts Cu's and Ag's filled d levels too high, so such a compound's gap is typically 0.6 to 1.1 eV too narrow, and can close."], "caution": "Some of these results are doubtful; see the notes after them.", "structure": {"cell": {"a": 3.89, "c": 11.131}, "sites": [["Cu", "1a", 0, 0, 0], ["Al", "1d", 0, 0, 0.5], ["Al", "2f", 0.5, 0.5, 0.2558], ["P", "2g", 0, 0.5, 0.3773], ["Se", "2g", 0, 0.5, 0.8729]], "relaxed_in": "r²SCAN", "starting_structure": "a calculated one, made by putting other elements into a structure from the Materials Project or the Crystallography Open Database and relaxing it with the learned potential PET-OMat"}, "values": {"static_permittivity": 9.19, "electronic_permittivity": 7.16, "ionic_permittivity": 2.02, "refractive_index": 2.68, "principal_refractive_indices": [2.656, 2.656, 2.716], "birefringence": 0.059, "reflectance_below_the_gap": 0.208, "electronic_polarisability_Å3_per_formula_unit": 27.1, "static_permittivity_tensor": [[9.22, 0, 0], [0, 9.22, 0], [0, 0, 9.12]], "electronic_permittivity_tensor": [[7.06, 0, 0], [0, 7.06, 0], [0, 0, 7.38]], "born_charges_e": [{"site": "Cu", "mean": 0.8, "tensor": [[0.77, 0, 0], [0, 0.77, 0], [0, 0, 0.86]]}, {"site": "Al1", "mean": 2.2, "tensor": [[2.22, 0, 0], [0, 2.22, 0], [0, 0, 2.17]]}, {"site": "Al2", "mean": 2.4, "tensor": [[2.4, 0, 0], [0, 2.52, 0], [0, 0, 2.27]]}, {"site": "P", "mean": -2.23, "tensor": [[-2.33, 0, 0], [0, -2.2, 0], [0, 0, -2.15]]}, {"site": "Se", "mean": -1.67, "tensor": [[-2.19, 0, 0], [0, -1.19, 0], [0, 0, -1.63]]}], "infrared_active_frequencies_cm-1": [65, 101, 140, 142, 189, 203, 325, 408, 413, 430, 454], "permittivity_that_each_adds": [0.02, 0.02, 0.0, 0.04, 0.15, 0.09, 0.42, 0.17, 0.0, 0.83, 0.29], "other_optical_frequencies_cm-1": [147, 296, 455], "highest_polar_longitudinal_frequency_cm-1": 485}, "ground_state": {"method": "r²SCAN", "program": "dft", "energy_above_hull_meV_per_atom": 6, "magnetic_order": "none"}, "notes_on_the_results": {"notes": ["The k-mesh may be coarse for the vibrations. It wasn't refined further, since a small error in their forces would change the static permittivity by under 4%.", "The least direct gap is only 1.22 eV in r²SCAN, whose gaps are usually too narrow, so the electronic permittivity and the figures that follow from it may be too large. In our tests r²SCAN's ε∞ was 7% above measurement in GaAs, but 29% in Cu₂O, whose band edge has d states.", "Of the 2.02 that the ions add to the mean permittivity, 0.83 comes from the vibration at 430 cm⁻¹ (kinetic energy 51% Al and 49% P), 0.42 from that at 325 cm⁻¹ (75% Al and 25% Se) and 0.29 from that at 454 cm⁻¹ (57% Al and 43% P). The lowest vibration that adds 0.1 or more is at 189 cm⁻¹ (56% Se and 41% Cu), and adds 0.15. The polar vibrations' mean frequency, weighted by what each adds and taken over inverse squares, is 336 cm⁻¹. That leaves out those under 189 cm⁻¹, which together add only 0.08.", "The lowest optical vibration's kinetic energy is 41% Se, 38% Cu and 13% Al, and the highest one's 62% Al and 34% P."]}, "run_times": {"this_property": ["r²SCAN DFPT Γ-point phonons, permittivity and Born charges with their ground state (8 atoms, 128 k-points, 128-point k-mesh for the field's response in a reduced basis): 2.0 min on 16 vCPUs (AMD EPYC)."]}}